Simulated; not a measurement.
{"formula": "Rb3TeF", "space_group": "Pm-3m", "property": "relaxed structure and formation energy", "method": {"name": "r²SCAN+rVV10", "program": "dft"}, "notes": ["A learned potential took the relaxation's first steps, and DFT finished it. No distortion of lower symmetry was looked for, except any that an order of spins or orbitals brings, so the crystal may be unstable against one.", "The values with spin–orbit coupling rest on a further run, with no atom moved. All the others leave it out.", "The hull is built from a list of measured and predicted phases of these elements, in the same method. Most of those were relaxed by a learned potential and then loosely by DFT, which in a few left the potential's cell as it was.", "The formation energy is relative to bcc Rb, trigonal Te and F₂ molecules.", "Our list of phases has no other structure of this formula, so none was compared.", "The gap in r²SCAN+rVV10 is typically 20 to 30% too narrow, by our tests.", "With spin–orbit coupling a gap in r²SCAN+rVV10 is usually too narrow, so it needn't be nearer the real one than the gap without."], "values": {"formation_energy_eV_per_atom": -1.942, "energy_above_hull_meV_per_atom": 0, "cohesive_energy_eV_per_atom": 3.12, "band_gap_eV": 2.85, "gap_is_direct": true, "least_direct_gap_eV": 2.85, "density_g_per_cm3": 4.09, "volume_Å3_per_atom": 32.72, "magnetic_order": "none", "formation_energy_with_spin_orbit_eV_per_atom": -1.939, "band_gap_with_spin_orbit_eV": 2.63, "least_direct_gap_with_spin_orbit_eV": 2.63, "dimensions_of_bonding": 3, "is_polar": false, "nearest_neighbours_Å": {"Rb–F": 2.73, "Rb–Te": 3.87}, "neighbours": {"Rb": "2 F at 2.73 Å (180° apart), 8 Rb at 3.87 Å and 4 Te at 3.87 Å [RbF₂Te₄ octahedron]", "Te": "12 Rb at 3.87 Å", "F": "6 Rb at 2.73 Å"}, "lowest_mixture_of_other_formulas": [{"formula": "Rb2Te", "space_group": "Pnma", "share_of_atoms": 0.6, "formation_energy_eV_per_atom": -1.198, "structure_is_from": "the Materials Project"}, {"formula": "RbF", "space_group": "Fm-3m", "share_of_atoms": 0.4, "formation_energy_eV_per_atom": -2.916, "structure_is_from": "the Materials Project"}], "energy_above_that_mixture_meV_per_atom": -57}, "structure": {"cell": {"a": 5.469}, "sites": [["Rb", "3c", 0, 0.5, 0.5], ["Te", "1a", 0, 0, 0], ["F", "1b", 0.5, 0.5, 0.5]], "relaxed_in": "r²SCAN+rVV10", "before_relaxation": {"source": "a calculated one from the Alexandria database", "space_group": "Pm-3m", "cell": {"a": 5.596}, "sites": [["Rb", "3c", 0, 0.5, 0.5], ["Te", "1a", 0, 0, 0], ["F", "1b", 0.5, 0.5, 0.5]]}}, "notes_on_the_results": {"notes": ["The relaxed crystal is itself among the listed phases, one from Alexandria.", "No moments survive from a start with parallel spins.", "The band gap is direct, at Γ."], "on_the_method": {"known_error": "On compounds with a large volume per atom in our tests, it missed measured formation enthalpies by 0.06 eV per atom and volumes by 1.7% on average. Its competing phases and elements may have used any of our builds. Put on one zero, their energies agreed within 0.13 meV per atom in nine of ten, but about one magnetic run in fifty ended in another state."}}, "run_times": {"relaxation_and_ground_state": ["The learned potential PET-MAD, first guess at the structure, which DFT may not use (5 atoms): 15 s on 4 vCPUs (Intel Xeon).", "r²SCAN+rVV10 single point, 3 runs (5 atoms): from 5 s (54 k-points, spin-polarised) to 5 s (54 k-points) on 4 vCPUs (AMD EPYC), summing to 15 s.", "r²SCAN+rVV10 relaxation (5 atoms, 54 k-points, 4 steps): 7 s on 4 vCPUs (AMD EPYC).", "r²SCAN+rVV10 single point with band energies, 2 runs (5 atoms, 54 k-points): 5 s (bands at 36 k-points) and 8 s (bands at 2 k-points) on 4 vCPUs (AMD EPYC).", "r²SCAN+rVV10+SOC single point with band energies (5 atoms, 54 k-points, bands at 7 k-points): 8 s on 4 vCPUs (AMD EPYC).", "r²SCAN+rVV10+SOC single point with band energies (5 atoms, 54 k-points, with a search for the band edges over many further k-points): 5 s on 16 vCPUs (AMD EPYC).", "Together these used 5.2 vCPU-minutes."]}}